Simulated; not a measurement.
{"formula": "HgCd3Te4", "space_group": "P-4m2", "property": "point defect", "of": {"defect": "La on Hg's site"}, "method": {"name": "r²SCAN+rVV10 supercell at one k-point, searched from several starting structures in PBEsol, corrected for its size, and set against HSE06's band edges", "program": "VASP 6.6.1, with our DFT code for the band edges and the permittivity, and pydefect 0.10.1 for the correction", "known_error": "Twenty donors' levels were 0.15 eV from measured ones on average, but the seven deeper than 0.1 eV were 0.4 off and the worst 1.4; formation energies were 0.5 eV off for Schottky and Frenkel pairs, nearly all in halides, and a like calculation of neutral oxygen vacancies was 0.8 eV off."}, "notes": ["Charges from +1 to −1 were calculated, in a supercell of 48 atoms whose images lie 10.3 Å apart. There, at one mean-value k-point, away from Γ, VASP relaxed ten defect structures with PBEsol, and then, with r²SCAN+rVV10, the best at each charge that the defect held. A relaxation stops, often at its first step in the second functional, once it is predicted to gain under 4 meV more in the first or 8 meV in the second, and that gain is counted. One that runs out of steps may have up to 50 meV left. The size correction (after Kumagai and Oba) uses a static permittivity of 12.3 to 13.4 by axis.", "Where La has a partly filled d or f shell, its levels are less sure, since r²SCAN misplaces such a shell.", "Only the nearest neighbours are listed, so longer bonds may be left out.", "The remaining notes are on the crystal's structure and ground state.", "The ground state's two gaps alone don't show whether spin–orbit coupling has inverted the bands.", "Without spin–orbit coupling, a narrow gap in r²SCAN+rVV10 of a compound of Sb, Te, Hg or Tl can be too wide as well as too narrow.", "With spin–orbit coupling a gap in r²SCAN+rVV10 is usually too narrow, unless the bands are inverted, so it needn't be nearer the real one than the gap without."], "structure": {"cell": {"a": 4.611, "c": 13.03}, "sites": [["Hg", "1a", 0, 0, 0], ["Cd", "1d", 0, 0, 0.5], ["Cd", "2f", 0.5, 0.5, 0.2501], ["Te", "2g", 0, 0.5, 0.1256], ["Te", "2g", 0, 0.5, 0.625]], "relaxed_in": "r²SCAN+rVV10", "starting_structure": "a calculated one from the Alexandria database"}, "values": {"host_band_gap_eV": 1.11, "stable_charges": [1, 0], "transition_levels": [{"charges": "+1/0", "above_valence_band_eV": 1.11, "below_conduction_band_eV": 0.01, "kind": "shallow donor"}], "formation_energy_with_fermi_level_at_valence_band_top_eV": {"+1": 0.8, "0": 1.91, "-1": 3.62}, "formation_energy_with_fermi_level_in_mid_gap_eV": 1.36, "growth_for_these_energies": {"favours_the_defect": "most", "chemical_potentials_from_elements_at_0_K_eV": {"La": -4.28, "Hg": 0.0}, "in_equilibrium_with": ["elemental Hg", "solid CdTe from the Materials Project", "solid LaTe₂ from the Materials Project"]}}, "ground_state": {"method": "r²SCAN+rVV10", "program": "our DFT code", "energy_above_hull_meV_per_atom": 3, "magnetic_order": "none"}, "notes_on_the_results": {"notes": ["Aligned by the mean electrostatic potential, HSE06's valence-band top lies 0.22 eV below r²SCAN+rVV10's, and its conduction-band bottom 0.20 eV above r²SCAN+rVV10's, whose gap is 0.70 eV with the supercell's settings. These values leave out spin–orbit coupling, which narrows the ground state's gap by 0.25 eV. Unless it is said below, a deep level stays put while those edges move, so its depth changes by that edge's shift.", "The level (+1/0) is shallow: no deeper state of its electron was found by a search that began in PBEsol, and a hydrogen-like model with a calculated band mass of 0.086 free-electron masses binds it by under 0.01 eV. No negative state was found to be stable in the gap (though the crossing (+1/−1) lies only 0.30 eV inside the conduction band).", "At a charge of +1, it has 4 Te at 3.07 Å, where Hg had 4 Te at 2.83 Å.", "At a charge of −1 it or the atoms near it can rearrange, but the best such structure that was found misses being stable by 0.60 eV where it comes nearest: it has 4 Te at 3.04 to 3.24 Å and 1 Hg at 3.08 Å, where Hg had 4 Te at 2.83 Å, and lies 0.5 Å off the site, and one Te atom has moved 1.4 Å off its site.", "These energies put the crystal 3 meV per atom above its competing phases of other formulas, which is within the functional's error, so it is taken as level with them, which narrows the chemical potentials' range or fixes them."]}, "run_times": {"this_property": ["Our DFT code, r²SCAN single point, 2 runs (8 atoms): 8 s (32 k-points) and 12 s (128 k-points) on 4 vCPUs (AMD EPYC).", "Our DFT code, r²SCAN single point with band energies, 3 runs (8 atoms): from 11 s (100 k-points, bands at 3 k-points) to 29 s (100 k-points, bands at 63 k-points) on 4 vCPUs (AMD EPYC), summing to 52 s.", "Our DFT code, HSE06 single point (8 atoms, 50 k-points): 45 s on 16 vCPUs (AMD EPYC).", "Our DFT code, r²SCAN DFPT Γ-point phonons, permittivity and Born charges with their ground state (8 atoms, 128 k-points, further k-points of its own for the field's response): 83 s on 16 vCPUs (AMD EPYC).", "pydefect, finite-size charge corrections, 11 runs: 2 to 3 s each on 4 vCPUs, summing to 24 s.", "Its runs, timed or not, include those on the perfect crystal, and any on an element, but not those behind its hull of competing phases."]}}